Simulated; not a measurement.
{"formula": "AgBr", "space_group": "Fm-3m", "property": "the elastic constants, and the bulk, shear and Young's moduli", "method": {"name": "small strains, starting from the crystal as relaxed in r²SCAN+D4", "program": "our DFT code", "run_in": "r²SCAN+D4", "as_run": ["Our DFT code strained the relaxed crystal, in r²SCAN+D4."], "in_general": "The cell is strained slightly along each independent direction, its atoms are relaxed, and the elastic constants are read from the stresses, in the ground state's own method and magnetic order. The moduli are Hill's means for a dense polycrystal at 0 K. They say how a perfect crystal gives at first, and nothing of when it yields or breaks. Our DFT code, VASP or ABINIT gives the forces and stresses, and our own scripts fit the constants to them. Outside our DFT code they also relax the atoms, and they correct VASP's stress for its cutoff."}, "notes": ["Our DFT code strained the relaxed crystal, in r²SCAN+D4."], "values": {"bulk_modulus_in_GPa": 48, "shear_modulus_in_GPa": 11, "Young's_modulus_in_GPa": 30}, "structure": {"cell": {"a": 5.753}, "sites": [["Ag", "4a", 0, 0, 0], ["Br", "4b", 0.5, 0.5, 0.5]], "relaxed_in": "r²SCAN+D4", "starting_structure": "a measured one from the Crystallography Open Database"}, "notes_on_the_results": {"notes": ["Elastic constants in GPa (atoms relaxed under strains of about 1%): C₁₁ = 72.4, C₁₂ = 35.9, C₄₄ = 7.2.", "A polycrystal, by Hill's mean: bulk modulus 48.1 GPa, shear modulus 10.6 GPa, Young's modulus 29.5 GPa, Poisson's ratio 0.40.", "A scan of these strained cells with the program dftd4 found no sharp step in D4."]}, "run_times": {"this_calculation": ["Our DFT code, r²SCAN+D4 relaxation in a fixed cell for the elastic constants, 3 runs (2 atoms, 7×7×7 k-mesh, 1 step): 2 to 4 s each on 4 vCPUs (Intel Xeon), summing to 9 s.", "dftd4, D4 dispersion coefficients under strain (2 atoms): 1 s on 4 vCPUs (AMD EPYC).", "Together these used 40 vCPU-seconds."]}}